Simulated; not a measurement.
{"formula": "CsYbCl3", "space_group": "Pm-3m", "property": "refractive index and optical absorption", "method": {"name": "r²SCAN+rVV10 by independent particles, moved to HSE06's gap, without excitons, local fields, phonons or spin–orbit coupling", "program": "dft", "known_error": "We have no test on compounds of ytterbium, and in our tests on 54 other crystals with direct gaps over 1.2 eV, it missed the refractive index measured below the gap by 3% on average."}, "notes": ["The onsets share the error of HSE06's gap. In our tests on two compounds of divalent ytterbium, HSE06's gap without spin–orbit coupling was 0.3 and 0.85 eV narrower than the measured one.", "HSE06 puts ytterbium's filled 4f levels too high, so a gap that starts from them is too narrow, and far too narrow with the coupling.", "The remaining notes are on the crystal's structure and ground state.", "r²SCAN binds trivalent Yb too weakly, by about 0.6 eV for each Yb atom beyond its usual error, and divalent YbCl₂ by 0.4, in our tests against measurement.", "r²SCAN puts ytterbium's filled 4f states too high, so the real gap may be much wider than r²SCAN's.", "With spin–orbit coupling a gap in r²SCAN+rVV10 is usually too narrow, so it needn't be nearer the real one than the gap without."], "caution": "Some of these results are doubtful; see the notes after them.", "values": {"refractive_index_at_long_wavelengths": 1.72, "electronic_permittivity": 2.97, "refractive_index_at_589_nm": 1.77, "abbe_number": 18, "onset_of_direct_absorption_at_1_per_μm_eV": 3.31, "onset_above_band_gap_eV": 0.21, "onset_of_direct_absorption_at_10_per_μm_eV": 3.56, "direct_absorption_at_589_nm_per_μm": 0, "efficiency_of_an_ideal_solar_cell_0.5_μm_thick_by_direct_absorption_percent": 2.3}, "structure": {"cell": {"a": 5.361}, "sites": [["Cs", "1a", 0, 0, 0], ["Yb", "1b", 0.5, 0.5, 0.5], ["Cl", "3c", 0, 0.5, 0.5]], "relaxed_in": "r²SCAN+rVV10", "starting_structure": "a calculated one from the Materials Project"}, "ground_state": {"method": "r²SCAN+rVV10", "program": "dft", "energy_above_hull_meV_per_atom": 0, "magnetic_order": "none"}, "notes_on_the_results": {"notes": ["The shift to HSE06's gap, of 2.08 eV, is probably set by d or f levels. It would then be false for the other transitions, and this spectrum far from the real one.", "Every transition is moved up by 2.08 eV, which makes the least direct gap 3.10 eV, as in HSE06. That is also its band gap.", "The transition across r²SCAN+rVV10's least direct gap, at Γ, is weak: its Kane energy 2|p|²/m is 0.04 eV, as a mean over polarisations. That is summed over the 3 transitions within about 0.03 eV of the lowest. The first transition at that point whose mean Kane energy is 1 eV or more lies 2.96 eV higher.", "Up to 10 eV, the mean ε₂, smoothed, has peaks of 1.3 at 3.7 eV, 0.93 at 5.0 eV and 0.91 at 6.2 eV.", "Sunlight (AM1.5G) offers 1.3 mA/cm² above the band gap of 3.10 eV, of which a film 500 nm thick on a mirror, with no reflection at its front, absorbs 0.9. With only the radiative loss of a perfect absorber with that gap, a film's efficiency would be 2.3%. That is as uncertain as the absorption near the edge.", "The shift exceeds the gap that it corrects, so the strength of the absorption near the edge is uncertain. r²SCAN+rVV10 misplaces the f levels of Yb, so the transitions from or to them are unreliable.", "Spin–orbit coupling, which is left out, narrows the least direct gap by 0.64 eV, and may move the onsets by as much. The Abbe number would be lower, with the edge so near to blue light. A solar cell's efficiency could be far from this one."]}, "run_times": {"this_property": ["HSE06 single point with band energies (5 atoms, 5×5×5 k-mesh, bands at 3 k-points): 36 s on 16 vCPUs (AMD EPYC).", "r²SCAN+rVV10 single point with independent-particle optics, 2 runs (5 atoms, 108 k-points): 7 s (1 k-point for the optics, 14 empty bands) and 21 s (33 empty bands) on 4 vCPUs (AMD EPYC).", "Together these used 11 vCPU-minutes."]}}